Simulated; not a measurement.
{"formula": "ZnSiSb2", "space_group": "I-42d", "property": "spin–orbit splittings at the band edges", "method": {"name": "r²SCAN with spin–orbit coupling", "program": "dft", "known_error": "In our tests on 11 semiconductors with no atom heavier than tellurium, r²SCAN's split-off energies were typically 5% under the measured ones (in Carrier and Wei, arXiv:cond-mat/0403409), while its gaps are usually too narrow, and its spin splittings have had only one test against measurement (Sakano et al., arXiv:1205.3005)."}, "notes": ["The bands, and so the gap, were made self-consistent with spin–orbit coupling, with no atom moved.", "Coordinates of k are in the reciprocal axes of the conventional cell.", "The remaining notes are on the crystal's structure and ground state.", "Without spin–orbit coupling, a narrow gap in r²SCAN+rVV10 of a compound of Sb, Te, Hg or Tl can be too wide as well as too narrow.", "With spin–orbit coupling a gap in r²SCAN+rVV10 is usually too narrow, so it needn't be nearer the real one than the gap without."], "structure": {"cell": {"a": 6.038, "c": 11.898}, "sites": [["Zn", "4a", 0, 0, 0], ["Si", "4b", 0, 0, 0.5], ["Sb", "8d", 0.2541, 0.25, 0.125]], "relaxed_in": "r²SCAN+rVV10", "starting_structure": "a calculated one from the Alexandria database"}, "values": {"r²SCAN_gap_without_the_coupling_eV": 0.85, "r²SCAN_gap_with_the_coupling_eV": 0.66, "valence_top_at": "Γ", "conduction_bottom_at": "near k = (0.49, 0.49, 0)", "valence_split_off_energy_eV": 0.62, "valence_spin_splitting_meV": 0, "valence_spin_splitting_coefficient_α_eV_Å": 0.28, "conduction_spin_splitting_meV": 29, "conduction_spin_splitting_coefficient_α_eV_Å": 0.96}, "ground_state": {"method": "r²SCAN+rVV10", "program": "dft", "energy_above_hull_meV_per_atom": 40, "magnetic_order": "none"}, "notes_on_the_results": {"notes": ["Without the coupling, the valence edge at Γ has three levels within 84 meV. With it, the second pair of levels there lies 54 meV lower than the first, and the third 650 meV lower. That fits one threefold level which the crystal field has split, with a split-off energy of 619 meV, though the levels' orbitals weren't examined.", "Without the coupling, the conduction edge isn't a threefold level that lies clear of the other bands, so it gets no split-off energy.", "Spins at the valence edge: the band's two branches lie within 1 meV of each other. Near Γ they part by 2αk, with a linear coefficient α of 0.28 eV Å across [0 0 1] and next to nothing along it. The spins turn the opposite way to k as k goes round the point, in Dresselhaus's pattern. Their component along any one axis makes up at most 50% of their squared length, with each direction of k weighted by its splitting squared. By the same measure, Rashba's pattern makes up 0%.", "Spins at the conduction edge: the band's two branches lie 29 meV apart. The edge lies 0.015 Å⁻¹ from the zone-boundary point k = (0.5, 0.5, 0), where time reversal makes them meet, and 6.9 meV lower than the band there. Near that point they part by 2αk, with a linear coefficient α of 0.96 eV Å along [1 1 0], 0.61 along [0 0 1], and next to nothing at right angles to both. The spins keep mostly to one axis, along [1 −1 0]. Their component along it makes up 100% of their squared length, with each direction of k weighted by its splitting squared. By the same measure, Rashba's pattern makes up 50%. The points that are equivalent to it, or nearly, have other axes, and over them all the share is 50%."]}, "run_times": {"this_property": ["r²SCAN single point, 2 runs (8 atoms): 7 s (75 k-points) and 12 s (200 k-points) on 4 vCPUs (AMD EPYC).", "r²SCAN single point with band energies, 2 runs (8 atoms, 5×5×5 k-mesh): 12 s (bands at 24 k-points) and 17 s (bands at 70 k-points) on 4 vCPUs (AMD EPYC).", "r²SCAN+SOC single point with band energies (8 atoms, 75 k-points, with a search for the band edges over many further k-points): 21 s on 16 vCPUs (AMD EPYC).", "Together these used 8.8 vCPU-minutes."]}}